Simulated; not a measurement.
{"formula": "CuZnP2O7", "space_group": "P-1", "property": "refractive index and optical absorption", "method": {"name": "r²SCAN by independent particles, moved to HSE06's gap, without excitons, local fields, phonons or spin–orbit coupling", "program": "dft", "known_error": "We have no test on magnets, and in our tests on 54 other crystals with direct gaps over 1.2 eV, it missed the refractive index measured below the gap by 3% on average."}, "notes": ["The onsets share the error of HSE06's gap. In our tests on nine magnetic oxides of copper, HSE06's gap was always wider than the measured one, by 1.4 eV on average.", "The remaining notes are on the crystal's structure and ground state.", "r²SCAN can choose the wrong magnetic order, or give one to a crystal that really has none."], "caution": "Some of these results are doubtful; see the notes after them.", "structure": {"cell": {"a": 5.368, "b": 6.313, "c": 7.467, "alpha": 81.36, "beta": 88.49, "gamma": 71.92}, "sites": [["Cu", "2i", 0.2232, 0.3408, 0.3218], ["Zn", "2i", 0.1741, 0.8423, 0.8543], ["P", "2i", 0.2729, 0.3028, 0.8804], ["P", "2i", 0.32, 0.8104, 0.4092], ["O", "2i", 0.1028, 0.5485, 0.8218], ["O", "2i", 0.1039, 0.1495, 0.9264], ["O", "2i", 0.1453, 0.0483, 0.3329], ["O", "2i", 0.1962, 0.6313, 0.3913], ["O", "2i", 0.4151, 0.2274, 0.7004], ["O", "2i", 0.4139, 0.8031, 0.6033], ["O", "2i", 0.4663, 0.2847, 0.0282]], "relaxed_in": "r²SCAN", "starting_structure": "a calculated one from the Alexandria database"}, "values": {"refractive_index_at_long_wavelengths": 1.72, "electronic_permittivity": 2.95, "refractive_index_at_589_nm": 1.74, "refractive_index_at_589_nm_by_polarisation": {"at 32° from c": 1.65, "at 51° from b": 1.77, "at 39° from b": 1.79}, "birefringence_at_long_wavelengths": 0.117, "birefringence_at_589_nm": 0.135, "abbe_number": 40, "onset_of_direct_absorption_at_1_per_μm_eV": 4.23, "onset_above_band_gap_eV": 0.06, "onset_of_direct_absorption_at_10_per_μm_eV": 4.35, "direct_absorption_at_589_nm_per_μm": 0, "efficiency_of_an_ideal_solar_cell_0.5_μm_thick_by_direct_absorption_percent": 0.0}, "ground_state": {"method": "r²SCAN", "program": "dft", "energy_above_hull_meV_per_atom": 0, "magnetic_order": "antiferromagnetic"}, "notes_on_the_results": {"notes": ["Every transition is moved up by 2.44 eV, which makes the least direct gap 4.20 eV, as in HSE06. The band gap in HSE06 is 4.17 eV, and without phonons nothing is absorbed between the two.", "The transition across r²SCAN's least direct gap is forbidden or nearly so: its Kane energy 2|p|²/m is under 0.01 eV. No transition at that point up to 3.0 eV higher has a mean Kane energy of 1 eV.", "The polarisations' onsets lie close together: their spread, from where one reaches 1 per μm to where all do, is 0.08 eV.", "Up to 11 eV, the mean ε₂, smoothed by 0.1 eV, has peaks of 1.1 at 4.5 eV and 1.2 at 5.1 eV.", "The shift exceeds the gap that it corrects, so the strength of the absorption near the edge is uncertain. Where that absorption is strong, the index is uncertain too, even at long wavelengths. In a magnet one shift for all transitions is crude, and those within an ion's own shell, which colour many such crystals, are missing. Local fields, which are strong in a molecule or a molecular ion, would lower the index most along its bonds, and can halve the birefringence.", "The remaining notes are on the crystal's structure and ground state.", "Without a U, the gap in r²SCAN of a compound with moments on an open d shell can be several times too narrow."]}, "run_times": {"this_property": ["HSE06 single point with band energies (44 atoms, 18 k-points, bands at 6 k-points, spin-polarised): 64 s on 32 vCPUs (AMD EPYC).", "r²SCAN single point with independent-particle optics (44 atoms, 84 k-points, 278 bands, k·p interpolation between the k-points, spin-polarised): 2.6 min on 16 vCPUs (AMD EPYC).", "r²SCAN single point with independent-particle optics (44 atoms, 84 k-points, 1 k-point for the optics, 59 empty bands, spin-polarised): 79 s on 16 vCPUs (AMD EPYC).", "Together these used 97 vCPU-minutes."]}}